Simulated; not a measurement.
{"formula": "Ti0.875V0.125O2", "space_group": "Pbca", "property": "random alloy", "of": {"alloy": "Ti1-xVxO2", "x": 0.125}, "method": {"name": "r²SCAN on a special quasirandom cell of 48 atoms, at 0 K and without the entropy of mixing; the gap is HSE06's without spin–orbit coupling, from that cell's highest filled level to its lowest empty one", "program": "The DFT code, and icet 4.0 for the arrangement", "known_error": "In our tests on seven magnetic oxides of Ti or V, HSE06's gap was 0.9 to 2.2 eV wider than the measured one."}, "notes": ["The gap is that of one small arrangement, whose outermost levels may lie on a few atoms, so it can differ in a larger cell.", "In our tests two codes' mixing energies differed by up to 1.3 meV per atom, which here would be 0.04 eV in the interaction parameter.", "Without a U, r²SCAN's gap in a compound with moments on an open d shell can be several times too narrow, or missing.", "HSE06 can hold up the moments of an open d shell, and open a false gap in a compound that is really a metal, or make a real gap far too wide.", "r²SCAN can choose the wrong magnetic order for an end member, or give one to a crystal that really has none.", "The cell holds only 2 V atoms, so it is a rough stand-in for a random alloy.", "The distances are means over each shared site's 6 nearest atoms.", "The formation energy is relative to ω-Ti (lower in r²SCAN than its usual form), bcc V and O₂ molecules.", "The TiO₂ on the hull lies 14 meV per atom below its usual form, which is in space group P4_2/mnm (COD 9001681)."], "structure": {"cell": {"a": 5.13, "b": 9.176, "c": 5.44}, "sites": [[{"Ti": 0.875, "V": 0.125}, "8c", 0.1403, 0.1289, 0.0933], ["O", "8c", 0.0352, 0.73, 0.1117], ["O", "8c", 0.1842, 0.5096, 0.3522]], "relaxed_in": "r²SCAN", "starting_structure": "one between the relaxed TiO2 and VO2, both begun in the structure of TiO2, which is a measured one from the Crystallography Open Database"}, "values": {"band_gap_eV": 2.78, "mixing_energy_meV_per_atom": 5.3, "interaction_parameter_eV_per_shared_site": 0.146, "formation_energy_eV_per_atom": -3.229, "net_spin_moment_μB_per_atom": 0.04, "mean_sizes_of_spin_moments_in_atomic_spheres_μB": {"V": 0.73}, "density_g_per_cm3": 4.16, "volume_Å3_per_atom": 10.67, "volume_above_vegards_law_percent": 0.1, "mean_nearest_neighbour_distances_Å": {"Ti–O": 1.96, "V–O": 1.94}}, "measured": ["Measured on undoped Ti0.875V0.125O2 (alloy, I41/amd): band gap 2.59 eV (295 K, diffuse reflectance)."], "ground_state": {"method": "r²SCAN", "program": "dft", "energy_above_hull_meV_per_atom": 11}, "notes_on_the_results": {"notes": ["Among measured and predicted phases the hull is of TiO2 (I4_1/amd) and VO2 (C2/m), and lies 6 meV per atom below the end members in this structure, from which the mixing energy is taken.", "The cell's spins were started in the ferromagnetic order that was found for VO2. No other start was tried, so a lower state may exist, and a real alloy's spins may be disordered. The mixing energy is taken from each end member's own lowest state, which for TiO2 has no moments.", "The structure is the supercell's average, in TiO2's symmetry, and the atoms lie up to 0.07 Å from its sites. A learned potential took the relaxation's first steps, and DFT finished it."]}, "run_times": {"this_property": ["r²SCAN single point, 2 runs (24 atoms): 13 s (150 k-points) and 14 s (36 k-points, spin-polarised) on 4 vCPUs (AMD EPYC).", "r²SCAN relaxation (24 atoms, 36 k-points, 6 steps): 9 s on 16 vCPUs (AMD EPYC).", "r²SCAN single point with band energies (24 atoms, 36 k-points, bands at 70 k-points): 9 s on 16 vCPUs (AMD EPYC).", "r²SCAN single point with band energies (24 atoms, 36 k-points, bands at 4 k-points): 7 s on 4 vCPUs (AMD EPYC).", "The learned potential PET-OMat, first guess at the structure, which DFT may not use (24 atoms): 10 s on 4 vCPUs (AMD EPYC).", "r²SCAN single point, 7 runs (24 atoms): from 14 s (72 k-points, light settings) to 37 s (72 k-points, spin-polarised, light settings) on 4 vCPUs (AMD EPYC), summing to 3.2 min.", "r²SCAN single point, 12 runs (spin-polarised): from 7 s (24 atoms, 96 k-points, light settings) to 4.4 min (48 atoms, 225 k-points) on 16 vCPUs (AMD EPYC), summing to 8.1 min.", "r²SCAN relaxation, 4 runs (spin-polarised): from 16 s (24 atoms, 72 k-points, 7 steps) to 5.0 min (48 atoms, 100 k-points, 7 steps) on 16 vCPUs (AMD EPYC), summing to 6.3 min.", "r²SCAN single point with band energies, 6 runs (spin-polarised): from 27 s (24 atoms, 400 k-points, bands at 4 k-points) to 6.7 min (48 atoms, 225 k-points, bands at 180 k-points) on 16 vCPUs (AMD EPYC), summing to 14 min.", "The learned potential PET-OMat, relaxations of the shaken end members, with the choice of their supercell (48 atoms): 34 s on 4 vCPUs (AMD EPYC).", "icet and the learned potential PET-OMat, search for a special quasirandom structure, and its relaxation to start DFT from (48 atoms): 36 s on 4 vCPUs (AMD EPYC).", "HSE06 single point (48 atoms, 18 k-points, spin-polarised): 2.2 min on 32 vCPUs (AMD EPYC).", "Together these used 9.1 vCPU-hours.", "Its runs, timed or not, include those on its pure end members."]}}